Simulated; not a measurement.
{"formula": "La2MgSnO6", "space_group": "P2_1/c", "property": "Seebeck coefficient against doping and temperature", "of": {"carriers": "electrons"}, "method": {"name": "Boltzmann equation at a constant relaxation time, on HSE06's bands with spin–orbit coupling, as our own script fitted them to its levels and r²SCAN's", "program": "The DFT code and BoltzTraP2 26.3.1", "known_error": "In our only tests with gaps over 1 eV in r²SCAN, on three oxides and TiCoSb, whose gaps reach 2.2 eV, it fell short of all 14 measured coefficients, typically by a third. Our checks add no k-points between the lines that a note describes, so a value can occasionally be off by several times what they show, above all where many bands cross near an edge, as in a supercell."}, "notes": ["Each mass is that of one parabolic band with as many electrons and the same conductivity or Seebeck coefficient.", "The values without an axis are for grains of all orientations side by side. In so low a symmetry the axes are the conductivity's principal ones, which are found anew at each doping and temperature.", "While one sign of carrier conducts, the coefficient depends on how the relaxation time changes with energy, and not on its length. The second set of values has scattering in proportion to the density of states, which in doped crystals missed measurements by more, nearly always falling short, and sometimes had the wrong sign.", "Doping only moves the Fermi level in the static crystal's bands, which is crude at 10²¹ per cm³. Phonon drag and polarons are left out, and whether the crystal can be so doped or so heated isn't calculated.", "The remaining notes are on the crystal's structure and ground state.", "The gap in r²SCAN is typically 20 to 30% too narrow, by our tests."], "caution": "Some of these results are doubtful; see the notes after them.", "values": {"net_doping_per_cm3": [1e+18, 1e+19, 1e+20, 1e+21], "seebeck_coefficient_microvolt_per_K": {"300 K": [-412, -220, -83, null], "600 K": [-506, -310, -131, null], "900 K": [-557, -360, -172, null]}, "seebeck_coefficient_with_scattering_by_density_of_states_microvolt_per_K": {"300 K": [-367, -177, -66, null], "600 K": [-459, -265, -99, null], "900 K": [-508, -312, -127, null]}, "seebeck_coefficient_by_axis_microvolt_per_K": {"best conducting": {"300 K": [-409, -218, -82, null], "600 K": [-504, -308, -130, null], "900 K": [-556, -359, -172, null]}, "second": {"300 K": [-412, -220, -86, null], "600 K": [-508, -312, -133, null], "900 K": [-557, -360, -170, null]}, "third": {"300 K": [-416, -223, -82, null], "600 K": [-507, -311, -132, null], "900 K": [-559, -362, -175, null]}}, "conductivity_over_relaxation_time_1e18_per_ohm_m_s": {"300 K": [0.052, 0.52, 5.0, null], "600 K": [0.05, 0.5, 5.0, null], "900 K": [0.049, 0.48, 4.7, null]}, "conductivity_over_relaxation_time_by_axis_1e18_per_ohm_m_s": {"best conducting": {"300 K": [0.063, 0.62, 5.9, null], "600 K": [0.06, 0.59, 5.8, null], "900 K": [0.057, 0.57, 5.5, null]}, "second": {"300 K": [0.049, 0.48, 4.8, null], "600 K": [0.048, 0.48, 4.8, null], "900 K": [0.046, 0.46, 4.5, null]}, "third": {"300 K": [0.044, 0.45, 4.3, null], "600 K": [0.044, 0.44, 4.3, null], "900 K": [0.043, 0.42, 4.1, null]}}, "fermi_level_above_the_conduction_band_bottom_eV": {"300 K": [-0.06, 0.01, 0.14, null], "600 K": [-0.17, -0.05, 0.12, null], "900 K": [-0.31, -0.13, 0.09, null]}, "conductivity_mass_in_electron_masses": {"300 K": [0.54, 0.55, 0.57, null], "600 K": [0.56, 0.56, 0.57, null], "900 K": [0.58, 0.58, 0.6, null]}, "seebeck_mass_in_electron_masses": {"300 K": [0.53, 0.53, 0.63, null], "600 K": [0.55, 0.55, 0.55, null], "900 K": [0.55, 0.55, 0.54, null]}, "highest_power_factor_over_relaxation_time_1e10_W_per_m_K2_s": {"300 K": null, "600 K": 13, "900 K": 20}, "doping_at_that_power_factor_per_cm3": {"300 K": null, "600 K": 9e+20, "900 K": 8e+20}, "seebeck_coefficient_at_that_power_factor_microvolt_per_K": {"300 K": null, "600 K": -64, "900 K": -80}, "with_a_coefficient_of_at_least_100_microvolt_per_K": {"highest_power_factor_over_relaxation_time_1e10_W_per_m_K2_s": {"300 K": 3.3, "600 K": 8.7, "900 K": 14}, "doping_at_that_power_factor_per_cm3": {"300 K": 7e+19, "600 K": 8e+19, "900 K": 1e+20}, "seebeck_coefficient_at_that_power_factor_microvolt_per_K": {"300 K": -101, "600 K": -145, "900 K": -152}}, "gap_of_these_bands_eV": 5.78}, "structure": {"cell": {"a": 5.64, "b": 5.732, "c": 9.804, "beta": 124.98}, "sites": [["La", "4e", 0.2389, 0.0412, 0.7496], ["Mg", "2a", 0, 0, 0], ["Sn", "2d", 0.5, 0, 0.5], ["O", "4e", 0.1613, 0.2066, 0.4519], ["O", "4e", 0.245, 0.7097, 0.4507], ["O", "4e", 0.3426, 0.0268, 0.2516]], "relaxed_in": "r²SCAN", "starting_structure": "a calculated one from the Materials Project"}, "ground_state": {"method": "r²SCAN", "program": "dft", "energy_above_hull_meV_per_atom": 0, "magnetic_order": "none"}, "notes_on_the_results": {"notes": ["The bands are r²SCAN's, corrected by a fit to HSE06's own levels at 50 k-points. Near the edges the fit misses a point that is left out of it by about 7 meV, on average.", "The bands have a gap of 5.78 eV, against a gap of 4.81 eV in r²SCAN with spin–orbit coupling. HSE06 places f bands only roughly, so these results would be unreliable if the narrow f bands of La lay near a band edge, which this calculation doesn't tell.", "Within 0.3 eV of their bottom, the conduction bands have minima at Γ (one valley).", "The sums count the calculated bands' states within 1.2 eV of the band edges, with BoltzTraP2's limit on the Fermi function's argument (fd._FD_XMAX) set to 60. For the second set, our script finds the mean squared velocity at each energy in bins of 0.005 meV, on up to eight randomly shifted k-meshes.", "BoltzTraP2 interpolated the bands from 547 k-points that symmetry leaves distinct, and misses further points near the edges by about 1 meV. The crystal's lattice planes lie up to 8.0 Å apart, so each k-point near a band edge was put on a line of 12 across the zone, at right angles to those planes. As a check, the sums were repeated with lines of half as many, and with a Fourier series that is smoother from one line to the next, each time with other random shifts. That changes the given tables of Seebeck coefficients and conductivities by 3% or less, with a coefficient's size taken as at least 86 μV/K and at most 500. Any that it changes by over 5%, or doesn't give, is null, as is an axis's coefficient wherever its conductivity is. So is any mass or power factor that rests on one, or itself changes by over 10%, or whose best doping isn't settled.", "A null Seebeck coefficient at one doping is where the Fermi level would lie over 0.5 eV beyond the gap, which wasn't calculated.", "The highest power factor is sought among the dopings of 10¹⁷ to 10²¹ per cm³ that give the coefficient the carriers' own sign, and leave the Fermi level within 0.5 eV of the gap. At 600 K it is still rising at one of those limits. At 600 and 900 K its coefficient is under 100 μV/K in size, so the carriers' own conduction of heat would leave a poor thermoelectric.", "The remaining notes are on the crystal's structure and ground state.", "Learned potentials relaxed some other structures of this formula and put them higher, and DFT didn't calculate them, so one may still be lower."]}, "run_times": {"this_property": ["r²SCAN+SOC single point with band energies, 7 runs (20 atoms, 36 k-points): from 13 s (bands at 8 k-points) to 33 s (bands at 51 k-points) on 16 vCPUs (AMD EPYC), summing to 2.9 min.", "Gaussian-process model of a hybrid's correction to the bands, 4 runs: 1 to 3 s each on 4 vCPUs, summing to 7 s.", "HSE06+SOC single point with band energies, 4 runs (20 atoms, 18 k-points, light settings): from 81 s (bands at 9 k-points) to 1.7 min (bands at 12 k-points) on 32 vCPUs (AMD EPYC), summing to 5.8 min.", "r²SCAN+SOC single point with band energies, 5 runs (20 atoms, 36 k-points): from 37 s to 1.8 min (both of those: bands at 75 k-points) on 16 vCPUs (Intel Xeon), summing to 6.3 min.", "BoltzTraP2, band interpolation and Boltzmann transport, 3 runs (20 atoms): from 34 s (19 bands, 355 irreducible k-points) to 40 s (20 bands, 547 irreducible k-points) on 4 vCPUs (AMD EPYC), summing to 1.9 min.", "BoltzTraP2, band interpolation and search for valleys (20 atoms, 20 bands, 179 irreducible k-points): 4 s on 4 vCPUs (AMD EPYC).", "Together these used 5.7 vCPU-hours."]}}